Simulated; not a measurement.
{"formula": "Cs2K4Cu2O5", "space_group": "C2/m", "property": "magnetic ground state among collinear orders", "method": {"name": "r²SCAN", "program": "dft", "known_error": "On insulators without a U in our tests, it told rightly whether a magnet has a net moment or is an antiferromagnet in 124 of 135, missed measured ordered moments by 0.4 μB on average, and gave an order to 9 of 22 that really have none. Its competing phases and elements may have used any of our builds. Put on one zero, their energies agreed within 0.13 meV per atom in nine of ten, but about one magnetic run in fifty ended in another state."}, "notes": ["The moments are spins alone, and a site's is that within a sphere whose radius is about 0.4 of its atom's shortest bond.", "A label such as O2 counts that element's sites, in the structure's order.", "r²SCAN binds monovalent Cu in oxides too weakly against divalent Cu and the metal, by about 0.1 eV for each Cu atom in our test against measurement. So it makes Cu₂O unstable against CuO and Cu, though the real one is stable."], "caution": "Some of these results are doubtful; see the notes after them.", "values": {"magnetic_order": "antiferromagnetic", "kind_of_order_is_decided_in_this_method": true, "net_moment_μB_per_formula_unit": 0.0, "site_moments_μB": {"Cu": [0.4, -0.4], "O2": [0.08, -0.08]}, "list_of_orders": [{"order": "spins opposed in none of the Cu–Cu pairs at 3.74 Å, none at 5.00 Å, all at 5.03 Å and none at 6.30 Å (0.5 μB on Cu)", "energy_meV_per_magnetic_atom": -0.3}, {"order": "spins opposed in none of the Cu–Cu pairs at 3.74 Å, all at 5.00 Å, none at 5.03 Å and half at 6.30 Å (0.5 μB on Cu)", "energy_meV_per_magnetic_atom": -0.2}, {"order": "spins opposed in none of the Cu–Cu pairs at 3.74 Å, none at 5.00 Å, all at 5.03 Å and all at 6.30 Å (0.5 μB on Cu)", "energy_meV_per_magnetic_atom": -0.1}, {"order": "spins opposed in none of the Cu–Cu pairs at 3.74 Å, all at 5.00 Å, all at 5.03 Å and half at 6.30 Å (0.5 μB on Cu)", "energy_meV_per_magnetic_atom": 0.0}, {"order": "parallel spins (0.5 μB on Cu)", "energy_meV_per_magnetic_atom": 0}, {"order": "spins opposed in all of the Cu–Cu pairs at 3.74 Å, none at 5.00 Å, none at 5.03 Å and half at 6.30 Å", "energy_meV_per_magnetic_atom": 27}, {"order": "the ground state's order (spins opposed in all of the Cu–Cu pairs at 3.74 Å, all at 5.00 Å, all at 5.03 Å and all at 6.30 Å)", "energy_meV_per_magnetic_atom": 27}]}, "structure": {"cell": {"a": 6.887, "b": 11.491, "c": 6.76, "beta": 92.14}, "sites": [["Cs", "4i", 0.3223, 0, 0.7135], ["K", "4g", 0, 0.2298, 0], ["K", "4h", 0, 0.2273, 0.5], ["Cu", "4i", 0.2013, 0, 0.2026], ["O", "2a", 0, 0, 0], ["O", "8j", 0.2251, 0.3512, 0.7371]], "relaxed_in": "r²SCAN", "starting_structure": "a calculated one from the Open Quantum Materials Database"}, "ground_state": {"method": "r²SCAN", "program": "dft", "energy_above_hull_meV_per_atom": 22}, "notes_on_the_results": {"notes": ["By their coarse meshes of k-points, the list's energies can be several meV off.", "Spins are opposed in all of the Cu–Cu pairs at 3.82 Å and in all at 4.97 Å. The spins form alternating (001) layers, 2.7 to 4.0 Å apart. The pairs that O bridges at over 140° are Cu–O–Cu at 3.82 Å (180°), all opposed.", "This is the lowest state found from 13 collinear starts. The list's distances and energies, per Cu, are from rougher runs with fewer k-points, on the structure relaxed from parallel spins. With the two compared states relaxed and with the full k-points, this state lies 35 meV per Cu below parallel spins. The order that is lowest in the list ends 35 meV per Cu above this one. The list leaves out further states, from +0.3 up.", "This order ends lower than in the list, after a relaxation that strains the crystal by up to 1.2% and shifts atoms by up to 0.11 Å.", "Without a U, the gap in r²SCAN of a compound with moments on an open d shell can be several times too narrow."]}}